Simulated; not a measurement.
{"formula": "Pd2SbTe2", "space_group": "P6_3/mmc", "property": "band gap", "method": {"name": "HSE06, without phonons or spin–orbit coupling, but for the values that name the coupling", "program": "dft", "known_error": "In our tests HSE06 closed several narrow gaps, of up to 0.3 eV, and an optical one of 0.75 eV. A zero can also be false where the real crystal has a lower symmetry."}, "notes": ["The calculation keeps the crystal's symmetry, so it could miss a gap that needs orbitals or charges to order, or atoms to pair."], "structure": {"cell": {"a": 4.098, "c": 15.74}, "sites": [["Pd", "4e", 0, 0, 0.161], ["Sb", "2c", "1/3", "2/3", 0.25], ["Te", "4f", "1/3", "2/3", 0.578]], "relaxed_in": "r²SCAN+rVV10", "starting_structure": "a calculated one from the Alexandria database"}, "values": {"band_gap_eV": 0.0, "band_gap_with_spin_orbit_eV": 0.0}, "ground_state": {"method": "r²SCAN+rVV10", "program": "dft", "energy_above_hull_meV_per_atom": 0, "band_gap_eV": 0.0, "band_gap_with_spin_orbit_eV": 0.0, "magnetic_order": "none"}, "notes_on_the_results": {"notes": ["When HSE06 is made self-consistent with spin–orbit coupling, there is still no gap."]}, "run_times": {"this_property": ["HSE06 single point with band energies (10 atoms, 98 k-points, bands at 4 k-points): 34 s on 16 vCPUs (AMD EPYC).", "HSE06 single point (10 atoms, 98 k-points): 19 s on 16 vCPUs (AMD EPYC).", "r²SCAN+SOC single point with band energies (10 atoms, 192 k-points, with a search for the band edges over many further k-points): 16 s on 16 vCPUs (AMD EPYC).", "HSE06+SOC single point with band energies (10 atoms, 98 k-points, bands at 2 k-points): 3.2 min on 32 vCPUs (AMD EPYC).", "r²SCAN single point, 2 runs (10 atoms): 10 s (72 k-points) and 22 s (576 k-points) on 4 vCPUs (AMD EPYC).", "r²SCAN single point with band energies (10 atoms, 300 k-points, bands at 108 k-points): 11 s on 16 vCPUs (AMD EPYC).", "Together these used 2.1 vCPU-hours."]}}